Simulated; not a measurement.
{"formula": "Ca2SiTe4", "space_group": "Pnma", "property": "relaxed structure and formation energy", "method": {"name": "r²SCAN+rVV10", "program": "dft"}, "notes": ["A learned potential took the relaxation's first steps, and DFT finished it. No distortion of lower symmetry was looked for, except any that an order of spins or orbitals brings, so the crystal may be unstable against one.", "The values with spin–orbit coupling rest on a further run, with no atom moved. All the others leave it out.", "The hull is built from a list of measured and predicted phases of these elements, in the same method. Most of those were relaxed by a learned potential and then loosely by DFT, which in a few left the potential's cell as it was.", "A label such as Ca1 counts that element's sites, in the structure's order.", "The formation energy is relative to fcc Ca, diamond Si and trigonal Te.", "The gap in r²SCAN+rVV10 is typically 20 to 30% too narrow, by our tests.", "With spin–orbit coupling a gap in r²SCAN+rVV10 is usually too narrow, so it needn't be nearer the real one than the gap without."], "caution": "Some of these results are doubtful; see the notes after them.", "structure": {"cell": {"a": 15.109, "b": 9.156, "c": 7.101}, "sites": [["Ca", "4a", 0, 0, 0], ["Ca", "4c", 0.2293, 0.25, 0.474], ["Si", "4c", 0.4091, 0.25, 0.8964], ["Te", "4c", 0.0643, 0.25, 0.7356], ["Te", "4c", 0.4092, 0.25, 0.2479], ["Te", "8d", 0.172, 0.5352, 0.2528]], "relaxed_in": "r²SCAN+rVV10", "before_relaxation": {"source": "a guess, made by putting other elements into another crystal's structure, and relaxing or resizing it with learned potentials", "space_group": "Pnma", "cell": {"a": 15.278, "b": 9.24, "c": 7.076}, "sites": [["Ca", "4a", 0, 0, 0], ["Ca", "4c", 0.2265, 0.25, 0.4779], ["Si", "4c", 0.4065, 0.25, 0.9009], ["Te", "4c", 0.0601, 0.25, 0.7322], ["Te", "4c", 0.4069, 0.25, 0.254], ["Te", "8d", 0.1724, 0.5367, 0.2539]]}}, "values": {"formation_energy_eV_per_atom": -1.086, "energy_above_hull_meV_per_atom": 50, "cohesive_energy_eV_per_atom": 3.84, "band_gap_eV": 1.7, "gap_is_direct": false, "least_direct_gap_eV": 1.74, "density_g_per_cm3": 4.18, "volume_Å3_per_atom": 35.08, "magnetic_order": "none", "formation_energy_with_spin_orbit_eV_per_atom": -1.078, "band_gap_with_spin_orbit_eV": 1.46, "least_direct_gap_with_spin_orbit_eV": 1.49, "dimensions_of_bonding": 3, "is_polar": false, "nearest_neighbours_Å": {"Si–Te": 2.5, "Ca–Te": 3.11}, "neighbours": {"Ca1": "6 Te (2 at 3.12, 2 at 3.18 and 2 at 3.21 Å) [CaTe₆ octahedron, angles 81 to 99°]", "Ca2": "6 Te (1 at 3.11, 3 at 3.16 and 2 at 3.17 Å) [CaTe₆ octahedron, angles 77 to 111°]", "Si": "4 Te (1 at 2.50, 1 at 2.52 and 2 at 2.53 Å) [SiTe₄ tetrahedron, angles 102 to 114°]", "Te1": "1 Si at 2.52 Å and 3 Ca (1 at 3.11 and 2 at 3.12 Å)", "Te2": "1 Si at 2.50 Å and 3 Ca (1 at 3.16 and 2 at 3.21 Å)", "Te3": "1 Si at 2.53 Å and 3 Ca (1 at 3.16, 1 at 3.17 and 1 at 3.18 Å)"}, "shortest_distances_of_other_pairs_Å": {"Ca–Si": 3.88}, "lowest_mixture_of_other_formulas": [{"formula": "CaTe", "space_group": "Fm-3m", "share_of_atoms": 0.571, "formation_energy_eV_per_atom": -1.927, "structure_is_from": "the Materials Project"}, {"formula": "SiTe2", "space_group": "P2_1/c", "share_of_atoms": 0.429, "formation_energy_eV_per_atom": -0.082, "structure_is_by_analogy": true}], "energy_above_that_mixture_meV_per_atom": 50}, "notes_on_the_results": {"notes": ["Through its 6 Te, Ca1 shares edges with 4 Ca and 2 Si, and corners with 4 Ca (Ca–Te–Ca 115 to 128°) and 2 Si. Through its 6 Te, Ca2 shares edges with 2 Ca and 1 Si, and corners with 8 Ca (Ca–Te–Ca 115 to 134°) and 4 Si. Through its 4 Te, Si shares edges with 3 Ca, and corners with 6 Ca.", "Learned potentials relaxed some other structures of this formula and put them higher, and DFT didn't calculate them. The nearest is in space group P2_1/m, and is estimated to lie about 65 meV per atom higher.", "The relaxed crystal is itself among the listed phases, one built by analogy with a form of Ca₂SiSe₄.", "No moments survive from a start with parallel spins.", "The band gap is indirect, from Γ to a point near k = (0, 0, 0.25). At their nearest, the two edges' k-points lie 0.22 Å⁻¹ apart. The least direct gap lies at Γ. Here k is in the reciprocal axes of the conventional cell.", "Its band edges weren't searched for again with spin–orbit coupling, so its gap with that may be too wide."], "on_the_method": {"known_error": "On compounds with a large volume per atom in our tests, it missed measured formation enthalpies by 0.06 eV per atom and volumes by 1.7% on average. Its competing phases and elements may have used any of our builds. Put on one zero, their energies agreed within 0.13 meV per atom in nine of ten, but about one magnetic run in fifty ended in another state."}}, "run_times": {"relaxation_and_ground_state": ["The learned potential PET-MAD, first guess at the structure, which DFT may not use (28 atoms): 15 s on 4 vCPUs (AMD EPYC).", "r²SCAN+rVV10 single point (28 atoms, 12 k-points, spin-polarised): 20 s on 16 vCPUs (AMD EPYC).", "r²SCAN+rVV10 single point (28 atoms, 8 k-points): 22 s on 4 vCPUs (Intel Xeon).", "r²SCAN+rVV10 relaxation, 2 runs (28 atoms): 25 s (12 k-points, 7 steps) and 26 s (48 k-points, 2 steps) on 16 vCPUs (AMD EPYC).", "r²SCAN+rVV10 single point with band energies, 2 runs (28 atoms, 12 k-points): 19 s (bands at 12 k-points) and 35 s (bands at 40 k-points) on 16 vCPUs (AMD EPYC).", "r²SCAN+rVV10+SOC single point with band energies (28 atoms, 8 k-points, bands at 10 k-points): 39 s on 16 vCPUs (AMD EPYC).", "Together these used 46 vCPU-minutes."]}}